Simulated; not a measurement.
{"material": "amorphous SiO₂/largely crystalline HfO₂ with an oxide layer of 75% Ca and 25% Na", "family": "dipole layers between amorphous silica and largely crystalline hafnia", "design": {"dopant": "Ca", "codopant": "Na", "share": 25}, "added_cations_1e14_per_cm2": {"Ca": 5.44, "Na": 1.81}, "method": "Learned potentials made this structure. NEP89 quenched the two films, and PET-MAD relaxed them, and then, with every mass set to 25 u, melted the middle of the stack at 5000 K, held it at 3200 K for 4.5 ps, cooled it to 1400 K in 9 ps and then to 100 K, and relaxed it. r²SCAN at 500 eV (PAW, Γ point, dipole correction) then relaxed it for up to 12 steps, towards 0.12 eV/Å. Atoms tagged 0 stayed where the potentials put them, and those tagged 2 moved as one body. The undoped stacks' and crystalline oxides' values were calculated beforehand in the DFT code, with the same PAW files. A threshold shift is the vacuum step of a blank, which is the same stack with a layer of HfO₂, less this stack's.", "check_against_measurements": "This method missed its check: for six elements, differences between mean shifts were 0.32 V off, where 0.25 was allowed and predicting no change gives 0.44. That supports a large change's direction, and not its size. The other quantities are unchecked. No measured shift was compared for Ca. No measured shift was compared for Na.", "limits": "There is no silicon channel, gate metal or fixed charge, and the layer was put at the interface by hand. The potentials have no explicit long-range electrostatics. PET-MAD's energies favour large dipoles more than r²SCAN's do, so it probably exaggerates differences between layers. The slab's free faces can set its gap. The melt's height is fixed by an assumed volume for each oxide, which the added thickness mostly repeats.", "note": "This is one small glass. Its step scatters from glass to glass by 0.6 to 1.2 V, depending on the layer, so only the mean of many is a prediction. A state's shares are as the DFT code divides it among the atoms, and another division would give other shares.", "zero_of_the_shifts": "The blank only adds HfO₂ to HfO₂, which should shift nothing, yet its vacuum step lies 0.26 ± 0.05 V from that of the stack with no layer, for an unknown cause. So the zero of these shifts is unsure by about that much, and those from the blank were mostly more negative than the measured ones.", "threshold_shift_of_all_cells_V": {"mean": -1.138, "standard_error": 0.086, "cells": 128, "mean_from_the_stack_with_no_layer": -0.874}, "r2SCAN": {"vacuum_step_hafnia_less_silica_eV": -0.606, "slab_gap_eV": 4.195, "highest_filled_state_shares": {"O": 0.94, "Si": 0.04, "Hf": 0.0, "Ca": 0.01, "Na": 0.0}, "lowest_empty_state_shares": {"O": 0.61, "Si": 0.1, "Hf": 0.22, "Ca": 0.07, "Na": 0.01}, "threshold_shift_V": -0.979, "largest_force_left_eV_per_angstrom": 0.079, "dopants": {"Ca": {"effective_coordination_number": 5.05, "oxygen_bond_angstrom": 2.334, "share_of_its_oxygens_on_Si": 0.56, "share_of_its_oxygens_on_Hf": 0.67}, "Na": {"effective_coordination_number": 5.04, "oxygen_bond_angstrom": 2.303, "share_of_its_oxygens_on_Si": 0.27, "share_of_its_oxygens_on_Hf": 0.91}}, "Si_O_Si_bridges": 40, "oxygens_on_one_Si": 16, "O_O_bonds": 0}, "structure_from_the_learned_potentials": {"cell_angstrom": [10.5, 10.5, 29.0], "elements": "O O Si O O O O Si O O O Si O O O Si O Si Si O O O O O O O Si O Si Si O O O Si O O Si O Si O Si O O O O Si O O Si O Si O O O O Si O O Si O O Si Si O O Si Si O Si Si O O O Hf O Hf O Hf Hf Hf Hf Hf O O O O O Hf O O O O O O O Hf O Hf O Hf O Hf O O Hf O Hf O Hf O O O Hf O O O O Hf O O O O O Hf O Hf Hf O O O Hf O Hf O O O O Hf O Hf O O O O Ca O Ca Na Ca Na O Ca O Ca O Ca O O O", "tags": "011101100111100111110100110110010101000001100110000011000111101100001101111222121222221211121211222122211122121111222122121211211211111122222121111111111111111", "positions_angstrom": [[8.967, 6.445, 8.495], [9.986, 8.009, 16.135], [1.828, 3.908, 12.21], [3.092, 0.79, 11.538], [9.405, 0.626, 8.382], [9.242, 5.134, 13.243], [9.382, 4.703, 10.633], [9.169, 3.607, 6.626], [5.308, 5.463, 5.668], [5.387, 3.352, 13.778], [9.716, 7.09, 11.824], [8.838, 5.73, 11.808], [1.806, 5.512, 12.086], [7.286, 8.563, 8.259], [1.901, 3.538, 7.908], [1.989, 10.147, 11.133], [8.557, 0.272, 10.853], [2.052, 4.336, 9.301], [9.67, 10.332, 9.795], [2.687, 9.402, 9.876], [4.008, 9.13, 7.748], [3.615, 4.741, 9.469], [6.119, 5.39, 8.1], [0.86, 5.498, 9.169], [5.165, 6.637, 10.144], [9.186, 3.332, 14.965], [3.455, 10.267, 8.744], [9.66, 1.211, 13.817], [6.321, 6.93, 11.255], [6.698, 5.622, 6.548], [3.082, 10.198, 5.586], [0.579, 0.323, 10.55], [2.336, 0.606, 7.92], [8.55, 8.701, 16.275], [7.866, 4.524, 6.201], [1.654, 9.033, 12.259], [9.377, 0.523, 6.754], [7.292, 7.122, 6.193], [1.704, 3.716, 6.306], [3.676, 7.601, 5.452], [1.979, 0.696, 6.325], [6.012, 7.566, 12.672], [7.239, 5.596, 11.577], [3.804, 6.419, 7.632], [4.608, 0.813, 9.266], [3.985, 3.698, 14.457], [5.508, 2.062, 11.499], [8.884, 2.026, 6.302], [8.414, 7.812, 9.17], [9.402, 3.874, 8.212], [4.685, 5.792, 8.824], [0.396, 0.261, 6.177], [1.737, 3.419, 10.639], [2.952, 3.383, 13.221], [2.661, 4.949, 5.743], [9.754, 5.168, 9.116], [0.123, 4.007, 5.944], [0.497, 3.189, 12.894], [6.233, 2.317, 12.924], [7.219, 5.155, 14.879], [7.552, 7.793, 10.549], [7.172, 8.71, 6.625], [0.004, 2.49, 14.309], [7.662, 3.188, 12.811], [8.358, 9.813, 6.256], [4.127, 9.036, 6.131], [3.829, 6.07, 6.05], [2.122, 2.226, 5.749], [8.129, 4.236, 14.028], [4.694, 0.73, 10.947], [5.762, 9.239, 5.959], [9.716, 8.748, 9.423], [2.477, 2.026, 18.175], [9.026, 5.358, 19.454], [3.796, 2.771, 15.771], [3.762, 9.396, 22.013], [0.26, 5.514, 23.493], [2.009, 1.559, 23.116], [2.586, 6.455, 15.928], [7.257, 4.152, 22.023], [6.699, 8.273, 18.381], [2.01, 6.811, 23.121], [9.0, 5.562, 21.541], [7.262, 7.96, 23.547], [8.998, 0.311, 21.53], [0.26, 7.957, 23.543], [5.007, 7.275, 18.713], [0.259, 4.148, 22.018], [7.204, 9.584, 19.906], [0.261, 9.52, 19.786], [7.404, 1.598, 19.428], [5.512, 8.281, 21.732], [1.638, 10.055, 17.604], [2.009, 5.561, 21.537], [1.209, 6.785, 14.537], [1.018, 7.202, 12.687], [7.257, 2.707, 23.545], [7.259, 9.398, 22.013], [9.006, 3.035, 21.729], [8.99, 0.43, 19.239], [9.009, 8.281, 21.729], [0.258, 9.397, 22.014], [7.254, 0.265, 23.487], [0.21, 4.323, 19.885], [8.119, 1.244, 15.346], [7.343, 7.634, 16.505], [9.005, 1.561, 23.115], [5.508, 3.035, 21.731], [1.836, 0.518, 19.384], [5.511, 5.564, 21.539], [7.213, 4.222, 19.899], [7.432, 6.702, 19.386], [5.639, 5.547, 19.439], [5.178, 2.162, 18.47], [3.761, 0.262, 23.486], [2.011, 3.032, 21.726], [0.26, 2.705, 23.538], [7.154, 3.0, 17.922], [5.507, 0.312, 21.527], [3.76, 7.956, 23.543], [8.889, 1.435, 17.276], [2.01, 8.282, 21.729], [6.752, 2.382, 16.095], [5.511, 6.811, 23.126], [8.755, 9.316, 17.828], [3.813, 3.515, 17.765], [5.507, 1.558, 23.116], [8.101, 9.736, 15.16], [3.843, 4.486, 19.714], [0.251, 0.264, 23.486], [5.565, 0.492, 19.417], [5.667, 9.902, 17.784], [0.374, 8.43, 17.959], [10.227, 6.819, 18.896], [3.704, 10.11, 19.813], [0.097, 1.562, 19.424], [7.256, 5.515, 23.503], [9.008, 6.812, 23.125], [3.756, 2.704, 23.545], [3.76, 4.148, 22.02], [2.007, 0.309, 21.533], [1.991, 7.372, 17.659], [3.759, 5.514, 23.495], [8.788, 4.275, 17.76], [7.235, 9.604, 12.392], [5.402, 9.916, 11.389], [1.866, 5.788, 19.309], [9.006, 5.861, 16.137], [2.595, 0.906, 16.054], [3.698, 8.782, 17.762], [6.744, 0.994, 13.679], [9.401, 2.202, 11.503], [1.016, 2.3, 15.495], [5.696, 6.801, 14.797], [2.3, 4.774, 17.246], [0.293, 3.038, 17.723], [3.909, 7.805, 15.71], [3.914, 5.246, 14.873], [5.664, 4.544, 17.681]]}, "structure_after_r2SCAN": {"cell_angstrom": [10.5, 10.5, 29.0], "elements": "O O Si O O O O Si O O O Si O O O Si O Si Si O O O O O O O Si O Si Si O O O Si O O Si O Si O Si O O O O Si O O Si O Si O O O O Si O O Si O O Si Si O O Si Si O Si Si O O O Hf O Hf O Hf Hf Hf Hf Hf O O O O O Hf O O O O O O O Hf O Hf O Hf O Hf O O Hf O Hf O Hf O O O Hf O O O O Hf O O O O O Hf O Hf Hf O O O Hf O Hf O O O O Hf O Hf O O O O Ca O Ca Na Ca Na O Ca O Ca O Ca O O O", "tags": "011101100111100111110100110110010101000001100110000011000111101100001101111222121222221211121211222122211122121111222122121211211211111122222121111111111111111", "positions_angstrom": [[8.967, 6.445, 8.495], [9.606, 7.978, 16.029], [1.674, 3.842, 12.193], [3.039, 0.805, 11.494], [9.405, 0.626, 8.382], [9.128, 5.129, 13.242], [9.349, 4.706, 10.628], [9.169, 3.607, 6.626], [5.308, 5.463, 5.668], [5.179, 3.377, 13.78], [9.668, 7.081, 11.811], [8.779, 5.73, 11.798], [1.688, 5.453, 12.127], [7.286, 8.563, 8.259], [1.901, 3.538, 7.908], [1.953, 10.149, 11.102], [8.506, 0.233, 10.826], [2.044, 4.33, 9.305], [9.648, 10.323, 9.791], [2.672, 9.398, 9.861], [4.008, 9.13, 7.748], [3.608, 4.741, 9.471], [6.119, 5.39, 8.1], [0.86, 5.498, 9.169], [5.134, 6.671, 10.12], [9.009, 3.286, 14.929], [3.455, 10.267, 8.744], [9.382, 1.178, 13.694], [6.292, 6.957, 11.229], [6.698, 5.622, 6.548], [3.082, 10.198, 5.586], [0.546, 0.318, 10.534], [2.336, 0.606, 7.92], [8.167, 8.665, 16.191], [7.866, 4.524, 6.201], [1.613, 9.036, 12.224], [9.377, 0.523, 6.754], [7.292, 7.122, 6.193], [1.704, 3.716, 6.306], [3.676, 7.601, 5.452], [1.979, 0.696, 6.325], [5.953, 7.572, 12.647], [7.189, 5.607, 11.523], [3.804, 6.419, 7.632], [4.608, 0.813, 9.266], [3.747, 3.623, 14.451], [5.392, 2.142, 11.452], [8.884, 2.026, 6.302], [8.414, 7.812, 9.17], [9.402, 3.874, 8.212], [4.685, 5.792, 8.824], [0.396, 0.261, 6.177], [1.68, 3.399, 10.611], [2.762, 3.252, 13.197], [2.661, 4.949, 5.743], [9.754, 5.168, 9.116], [0.123, 4.007, 5.944], [0.313, 3.127, 12.834], [6.05, 2.376, 12.91], [7.062, 5.16, 14.856], [7.532, 7.81, 10.537], [7.172, 8.71, 6.625], [-0.214, 2.394, 14.229], [7.475, 3.243, 12.792], [8.358, 9.813, 6.256], [4.127, 9.036, 6.131], [3.829, 6.07, 6.05], [2.122, 2.226, 5.749], [7.989, 4.255, 14.012], [4.643, 0.765, 10.941], [5.762, 9.239, 5.959], [9.718, 8.742, 9.409], [2.074, 1.938, 18.15], [8.6, 5.257, 19.392], [3.517, 2.699, 15.752], [3.317, 9.287, 21.951], [-0.185, 5.406, 23.431], [1.564, 1.451, 23.054], [2.328, 6.405, 15.918], [6.812, 4.043, 21.961], [6.275, 8.187, 18.279], [1.565, 6.703, 23.059], [8.555, 5.453, 21.479], [6.817, 7.851, 23.485], [8.553, 0.202, 21.468], [-0.185, 7.849, 23.481], [4.586, 7.202, 18.68], [-0.186, 4.04, 21.956], [6.763, 9.468, 19.831], [-0.165, 9.398, 19.706], [6.994, 1.489, 19.344], [5.068, 8.173, 21.67], [1.255, 9.971, 17.544], [1.564, 5.452, 21.475], [1.021, 6.887, 14.504], [0.966, 7.204, 12.647], [6.812, 2.598, 23.483], [6.814, 9.289, 21.951], [8.561, 2.927, 21.667], [8.581, 0.325, 19.186], [8.564, 8.173, 21.667], [-0.187, 9.288, 21.952], [6.809, 0.156, 23.425], [-0.214, 4.239, 19.823], [7.871, 1.235, 15.317], [6.947, 7.61, 16.394], [8.56, 1.452, 23.053], [5.063, 2.926, 21.669], [1.413, 0.417, 19.331], [5.066, 5.455, 21.477], [6.78, 4.132, 19.842], [7.014, 6.608, 19.273], [5.218, 5.48, 19.393], [4.77, 2.051, 18.384], [3.316, 0.153, 23.424], [1.566, 2.923, 21.664], [-0.185, 2.596, 23.476], [6.72, 2.931, 17.885], [5.062, 0.203, 21.465], [3.315, 7.848, 23.481], [8.581, 1.304, 17.224], [1.565, 8.173, 21.667], [6.473, 2.35, 16.022], [5.066, 6.702, 23.064], [8.339, 9.225, 17.759], [3.4, 3.434, 17.752], [5.062, 1.449, 23.054], [7.777, 9.728, 15.077], [3.417, 4.394, 19.66], [-0.194, 0.156, 23.424], [5.146, 0.392, 19.357], [5.236, 9.823, 17.716], [-0.024, 8.347, 17.865], [9.777, 6.68, 18.685], [3.278, 10.016, 19.756], [-0.318, 1.457, 19.394], [6.811, 5.406, 23.441], [8.563, 6.703, 23.063], [3.311, 2.595, 23.483], [3.315, 4.04, 21.958], [1.562, 0.2, 21.471], [1.606, 7.298, 17.606], [3.314, 5.405, 23.433], [8.376, 4.15, 17.721], [7.172, 9.623, 12.461], [5.362, 9.972, 11.42], [1.435, 5.696, 19.246], [8.685, 5.851, 16.25], [2.359, 0.784, 16.067], [3.284, 8.708, 17.763], [6.534, 1.033, 13.627], [9.158, 2.217, 11.46], [0.754, 2.121, 15.43], [5.436, 6.719, 14.717], [1.928, 4.7, 17.177], [-0.109, 2.918, 17.668], [3.693, 7.705, 15.749], [3.611, 5.178, 14.825], [5.243, 4.466, 17.637]]}, "run_times": ["melt and quench of 2 cells with the learned potential PET-MAD, 64 runs (159 atoms): 2,047 to 5,089 s each on 4 vCPUs (AMD EPYC, Intel Xeon).", "r²SCAN relaxation, 128 runs (159 atoms): 94 to 1,174 s each on 16 vCPUs (AMD EPYC, Intel Xeon).", "HSE06 single point, 4 runs (159 atoms): 416 to 817 s each on 16 vCPUs (AMD EPYC, Intel Xeon)."]}